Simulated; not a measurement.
{"material": "amorphous Sc₀.₆Zr₀.₄O₁.₇ on Si", "family": "amorphous insulators on silicon, germanium and other cubic channels", "design": {"channel": "Si", "host": "Sc", "guest": "Zr", "share": 0.4, "nitrogen": 0}, "what": "band alignment of amorphous Sc₀.₆Zr₀.₄O₁.₇ and Si(001), as the mean of 10 stacks", "method": "A stack is periodic, with two abrupt interfaces on Si(001), and has no native oxide, interlayer, hydrogen or fixed charge. The insulator has just enough extra anions to take the electrons of the faces' cut bonds. The insulator was melted and quenched between the faces by the learned potential PET-MAD, with every mass set to 25 u, under restraints that keep the channel whole, its back bonds free of anions, the anions apart and the film unpolarised. Then r²SCAN relaxed it for up to about eight steps at one k-point, with the channel's inner planes held, and lined up the two sides by the potentials at their atoms. The insulator's edges are medians over 6 cells of the glass alone, which PET-MAD quenched and r²SCAN relaxed. They are from PBE0 with 1/ε∞ of exact exchange, in one snapshot of PET-MAD's zero-point and 300 K vibrations. The channel's edges are HSE06's at r²SCAN's lattice, with the valence edge raised as spin–orbit coupling raises r²SCAN's. The code is our DFT code, but for the channel's lattice and spin–orbit shift and the glass's ε∞, which are VASP's. The optical permittivity is from r²SCAN in VASP.", "check_against_measurements": {"summary": "This method failed its check, against internal photoemission from one group on 12 channels and photoemission from seven groups on silicon. Between channels, a change in the insulator's conduction edge over the channel's valence edge was 0.68 eV off (root mean square), where 0.5 was allowed and predicting no change gives 0.70. A change of insulator was 0.69 eV off for electrons, against 0.64, and 0.87 for holes, against 0.92. Without silica, both were about twice as far off as predicting no change. Against internal photoemission, the conduction edges of insulators other than silica lay 0.5 eV too low on silicon, on average, and 0.5 eV too high on germanium. Barriers for holes were 0.7 eV too high on average, and Al₂O₃'s and HfO₂'s on silicon 0.9 to 2.3 eV too high. Nine of the alloy channels weren't compared, SiGe among them. The channel's gap, which the barrier for electrons subtracts, is unchecked, as are the density, the permittivity and the bonds.", "properties": {}}, "caveats": ["The potential feels no long-range field, and it sets where the ions near the interface end up, and so the interface's dipole. Melting eight pairs again in r²SCAN moved their mean barriers by up to 0.7 eV, and the standard errors leave that out.", "A stack has a gap if r²SCAN gives it over 0.3 eV at its one k-point. The others are averaged in, and the mean is unsound if they are the majority.", "By our own rule, a cell is partly crystallised if its cations' strongest Bragg peak is over half a perfect crystal's. Glassy ones have 0.15 to 0.4 of it, and some lie between.", "The hybrid's gaps of these glasses can miss those of real films by about 2 eV either way. Silica's is 9.9 eV against a measured 8.9 (Afanas'ev and Stesmans, 2000)."], "against_photoemission": "This very pair wasn't compared. In the check's Sc₂O₃ on Si, the insulator's conduction edge over the channel's valence edge is 0.33 eV below one group's measured value, and the barrier for holes is 0.51 eV above what follows from that group's gap of the insulator. This design may miss by another amount.", "percent_of_stacks_with_a_gap": 100.0, "channel_gap_ev": 1.117, "values": {"electron_barrier_ev": 1.324, "hole_barrier_ev": 3.195, "insulator_gap_ev": 5.636, "density_g_cm3": 4.376, "optical_permittivity": 4.329}, "standard_errors_of_sampling": {"electron_barrier_ev": 0.111, "hole_barrier_ev": 0.079, "insulator_gap_ev": 0.097, "density_g_cm3": 0.046, "optical_permittivity": 0.037}, "standard_deviation_between_stacks_ev": 0.233, "with_the_glass_edges_from": {"r2scan": {"electron_barrier_ev": 0.768, "hole_barrier_ev": 2.395}, "hse06": {"electron_barrier_ev": 1.212, "hole_barrier_ev": 3.074}, "dielectric_dependent_pbe0_at_rest": {"electron_barrier_ev": 1.521, "hole_barrier_ev": 3.359}}, "partly_crystallised_but_counted_with_the_rest": {"stacks": "3 of 10", "cells_of_the_glass": "0 of 6"}, "definitions": "The barrier for holes is the channel's valence edge less the insulator's, and that for electrons is the insulator's conduction edge less the channel's. By our own rule, the glass's valence edge passes over one filled level for every 20 anions, which in oxides usually puts it 0.2 to 0.7 eV under the highest, and with nitrogen can put it further. Its conduction edge passes over up to as many empty levels that are spread over fewer than ten atoms.", "run_times": ["r²SCAN and HSE06 on the channel's crystal in our DFT code (8 atoms): 26 s on 16 vCPUs (Intel Xeon).", "melt, quench and vibrations of the glass with PET-MAD, 6 runs (108 atoms): 1,836 to 2,384 s each on 4 vCPUs (AMD EPYC).", "r²SCAN relaxation of the glass in our DFT code, 6 runs (108 atoms): 117 to 609 s each on 16 vCPUs (AMD EPYC, Intel Xeon).", "levels of the glass in our DFT code, once with HSE06 and twice with dielectric-dependent PBE0, 6 runs (108 atoms): 247 to 283 s each on 16 vCPUs (AMD EPYC).", "melt and quench of the insulator on the channel with PET-MAD, 10 runs (220 atoms): 997 to 1,579 s each on 16 vCPUs (AMD EPYC).", "r²SCAN relaxation of the stack in our DFT code, 10 runs (220 atoms): 108 to 362 s each on 16 vCPUs (AMD EPYC, Intel Xeon)."]}